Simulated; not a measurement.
{"formula": "C13H15ClMoO3", "space_group": "P-1", "property": "spin–orbit splittings at the band edges", "method": {"name": "r²SCAN with spin–orbit coupling", "program": "dft", "known_error": "In our tests on 11 semiconductors with no atom heavier than tellurium, r²SCAN's split-off energies were typically 5% under the measured ones (in Carrier and Wei, arXiv:cond-mat/0403409), while its gaps are usually too narrow, and its spin splittings have had only one test against measurement (Sakano et al., arXiv:1205.3005)."}, "notes": ["The bands, and so the gap, were made self-consistent with spin–orbit coupling, with no atom moved.", "The crystal has an inversion, which with time reversal keeps every level twofold, so no band's spins are split.", "Coordinates of k are in the reciprocal axes of the conventional cell.", "The remaining notes are on the crystal's structure and ground state.", "In a crystal of molecules, the gap in r²SCAN+rVV10 was typically 35 to 45% narrower than by G₀W₀ in our tests."], "values": {"r²SCAN_gap_without_the_coupling_eV": 2.48, "r²SCAN_gap_with_the_coupling_eV": 2.48, "valence_top_at": "near k = (−0.05, 0.28, 0.27)", "conduction_bottom_at": "near k = (0.04, 0.27, −0.5)", "valence_spin_splitting_meV": 0, "valence_spin_splitting_coefficient_α_eV_Å": 0, "conduction_spin_splitting_meV": 0, "conduction_spin_splitting_coefficient_α_eV_Å": 0}, "structure": {"cell": {"a": 6.666, "b": 8.034, "c": 14.298, "alpha": 101, "beta": 93.98, "gamma": 114.25}, "sites": [["Mo", "2i", 0.0705, 0.0572, 0.2622], ["H", "2i", -0.0031, 0.606, 0.1196], ["H", "2i", 0.0374, 0.7409, 0.032], ["H", "2i", 0.1236, 0.6092, 0.2711], ["H", "2i", 0.2168, 0.7626, 0.3878], ["H", "2i", 0.2355, 0.6604, 0.0645], ["H", "2i", 0.23, 0.0273, 0.0062], ["H", "2i", 0.2628, 0.5556, 0.7601], ["H", "2i", 0.3341, 0.2657, 0.0711], ["H", "2i", 0.3249, 0.8581, 0.5649], ["H", "2i", 0.4083, 0.7185, 0.3206], ["H", "2i", 0.412, 0.0929, 0.47], ["H", "2i", 0.3833, 0.5155, 0.6568], ["H", "2i", 0.4232, 0.6839, 0.5492], ["H", "2i", 0.5201, 0.1639, 0.0459], ["H", "2i", 0.4874, 0.4716, 0.2279], ["C", "2i", 0.0621, 0.0757, 0.6396], ["C", "2i", 0.0717, 0.2674, 0.3633], ["C", "2i", 0.121, 0.7159, 0.0924], ["C", "2i", 0.2283, 0.1323, 0.8107], ["C", "2i", 0.2447, 0.892, 0.1702], ["C", "2i", 0.2563, 0.7398, 0.3151], ["C", "2i", 0.2944, 0.9022, 0.2711], ["C", "2i", 0.3441, 0.0786, 0.1578], ["C", "2i", 0.3548, 0.1364, 0.065], ["C", "2i", 0.4233, 0.0965, 0.3206], ["C", "2i", 0.4208, 0.5866, 0.7331], ["C", "2i", 0.4495, 0.2063, 0.2509], ["C", "2i", 0.4742, 0.8342, 0.5753], ["O", "2i", 0.0865, 0.392, 0.4228], ["O", "2i", 0.1443, 0.1557, 0.5831], ["O", "2i", 0.3897, 0.2523, 0.8562], ["Cl", "2i", 0.0206, 0.7503, 0.8388]], "relaxed_in": "r²SCAN+rVV10", "starting_structure": "a measured one from the Crystallography Open Database"}, "ground_state": {"method": "r²SCAN+rVV10", "program": "dft", "energy_above_hull_meV_per_atom": 171, "magnetic_order": "none"}, "notes_on_the_results": {"notes": ["Without the coupling, neither edge is a threefold level that lies clear of the other bands, so no split-off energy is given.", "The remaining notes are on the crystal's structure and ground state.", "Its volume ends 5% smaller than in the measured structure from which it began. The calculation leaves out thermal and zero-point expansion."]}, "run_times": {"this_property": ["r²SCAN single point, 2 runs (66 atoms): 10 s (18 k-points) and 25 s (72 k-points) on 16 vCPUs (AMD EPYC).", "r²SCAN single point with band energies, 2 runs (66 atoms, 18 k-points): 23 s (bands at 55 k-points) and 32 s (bands at 67 k-points) on 16 vCPUs.", "r²SCAN+SOC single point with band energies (66 atoms, 18 k-points, with a search for the band edges over many further k-points): 45 s on 16 vCPUs (AMD EPYC).", "Together these used 36 vCPU-minutes."]}}